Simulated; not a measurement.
{"formula": "Sr3Ca2Bi3", "space_group": "P6_3/mcm", "property": "magnetic ground state among collinear orders", "method": {"name": "r²SCAN+rVV10", "program": "dft", "known_error": "On metals with no moment on V to Ni or in an f shell in our tests, it told rightly whether a magnet has a net moment or is an antiferromagnet in 4 of 7, gave moments to 7 of 18 that have no magnetic order, and made weak magnets' moments several times too large. Its competing phases and elements may have used any of our builds. Put on one zero, their energies agreed within 0.13 meV per atom in nine of ten, but about one magnetic run in fifty ended in another state."}, "notes": ["The moments are spins alone, and a site's is that within a sphere whose radius is about 0.4 of its atom's shortest bond.", "The values with spin–orbit coupling rest on a further run, with no atom moved and the spins started along c. All the others leave it out.", "The polarisation is averaged over about 0.1 eV."], "caution": "Some of these results are doubtful; see the notes after them.", "values": {"magnetic_order": "ferromagnetic", "kind_of_order_is_decided_in_this_method": false, "net_moment_μB_per_formula_unit": 0.98, "magnetisation_T": 0.041, "site_moments_μB": {"Sr": 0.06}, "with_spin_orbit": {"net_spin_moment_μB_per_formula_unit": 0.96}, "without_it_on_the_same_k_points": {"net_spin_moment_μB_per_formula_unit": 0.98}, "list_of_orders": [{"order": "parallel spins", "energy_meV_per_magnetic_atom": 0}, {"order": "no moments", "energy_meV_per_magnetic_atom": 53}]}, "structure": {"cell": {"a": 9.513, "c": 7.194}, "sites": [["Sr", "6g", 0.252, 0, 0.25], ["Ca", "4d", "1/3", "2/3", 0], ["Bi", "6g", 0.6069, 0, 0.25]], "relaxed_in": "r²SCAN+rVV10", "starting_structure": "a calculated one, made by putting other elements into a structure from the Materials Project or the Crystallography Open Database and relaxing it with the learned potential PET-OMat"}, "ground_state": {"method": "r²SCAN+rVV10", "program": "dft", "energy_above_hull_meV_per_atom": 14}, "notes_on_the_results": {"notes": ["By their coarse meshes of k-points, the list's energies can be several meV off.", "The magnetic order is undecided, since a rougher run with opposed spins, which are slight within the atomic spheres, ended near or below parallel spins and wasn't followed up. The values are for the lowest of the other states. DFT often gives a metal weak moments that the real one lacks, so this one's may not be real.", "No state is clearly lower than this one, of those found from seven collinear starts. The list's distances and energies, per Sr, are from rougher runs with fewer k-points, on the structure relaxed from parallel spins. With the two compared states relaxed and with the full k-points, the best other state lies 52 meV per Sr higher. Most of the moment lies outside the spheres of the atoms that count as magnetic, so these energies aren't couplings between those atoms' spins. One rougher run, whose opposed spins are slight within the atomic spheres, ended 1.0 meV per Sr below parallel spins, and isn't counted among the other states. So parallel spins may lead by less or not at all.", "It isn't a half-metal: the majority spin has a gap of 0.09 eV, but the Fermi level lies 0.07 eV below it.", "The ground state's bands, in r²SCAN+rVV10, touch or overlap only slightly, and that functional can close a real gap."]}}